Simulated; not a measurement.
{"formula": "BiTeSe", "space_group": "C2/m", "property": "electronic permittivity and Born charges", "method": {"name": "HSE06 perturbation theory, with the ions held, on the structure from r²SCAN+rVV10", "program": "dft", "known_error": "In our tests of HSE06 on 19 crystals without moments, the electronic permittivity was typically 2% from the measured one, and at worst 35% too low."}, "notes": ["The structure's stability wasn't tested in HSE06.", "The remaining notes are on the crystal's structure and ground state.", "The ground state's two gaps alone don't show whether spin–orbit coupling has inverted the bands.", "Without spin–orbit coupling, the gap in r²SCAN+rVV10 of a compound of Pb, Bi or Po can be far wider than the real one, as it is in PbTe and Bi₂Te₃.", "With spin–orbit coupling a gap in r²SCAN+rVV10 is usually too narrow, unless the bands are inverted, so it needn't be nearer the real one than the gap without."], "caution": "Some of these results are doubtful; see the notes after them.", "structure": {"cell": {"a": 15.95, "b": 4.333, "c": 5.95, "beta": 106.44}, "sites": [["Bi", "4i", 0.1621, 0, 0.2492], ["Te", "4i", 0.4809, 0, 0.7525], ["Se", "4i", 0.2086, 0, 0.7227]], "relaxed_in": "r²SCAN+rVV10", "starting_structure": "a calculated one from the Alexandria database"}, "values": {"electronic_permittivity": null, "refractive_index": null, "principal_refractive_indices": null, "birefringence": null, "reflectance_below_the_gap": null, "electronic_polarisability_Å3_per_formula_unit": null, "electronic_permittivity_tensor": null, "born_charges_e": null}, "ground_state": {"method": "r²SCAN+rVV10", "program": "dft", "energy_above_hull_meV_per_atom": 52, "magnetic_order": "none"}, "notes_on_the_results": {"notes": ["The numbers that follow are only as calculated, and are too unsure to count as results. The response to a field didn't converge with the k-points of our usual mesh, and no finer one was run.", "Electronic permittivity ε∞, with the ions held: 13.63 along b, and from 10.68 to 14.68 in the plane of a and c, with a mean of 13.00. Well below the gap and above the vibrations, the mean gives a refractive index of 3.606, and the birefringence is 0.563.", "Born charges in e, as means over directions: Bi +4.99 (principal values +2.82, +5.03 and +7.13), Te −1.84 (principal values −3.15, −2.28 and −0.10), Se −3.15 (principal values −3.98, −3.26 and −2.21).", "Where the gap without exact exchange is narrow or closed, as it is here, HSE06's electronic permittivity can be far off.", "Spin–orbit coupling may invert the bands, and these values, which leave it out, could then be far off."]}, "run_times": {"this_property": ["HSE06 single point (6 atoms, 48 k-points): 20 s on 16 vCPUs (AMD EPYC).", "HSE06 DFPT permittivity and Born charges with their ground state (6 atoms, 48 k-points): 22 min on 16 vCPUs (AMD EPYC).", "Together these used 5.9 vCPU-hours."]}}